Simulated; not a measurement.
{"formula": "K2Ca(SO4)2·H2O", "space_group": "P2_1/m", "property": "surface energy and band edges", "of": {"face": "(0 0 1)", "termination": "O, with O at 0.32 Å and S at 1.01 Å beneath it as cut"}, "method": {"name": "r²SCAN on a slab, with HSE06 for the band edges that are marked so", "program": "dft", "known_error": "In our tests on ten faces, ionisation energies were on average 0.4 eV off in HSE06 and 0.8 in r²SCAN, and up to 1.1 and 1.7 too low (MgO), and seven faces' affinities 0.3 and 0.4 eV off on average, and up to 0.9 and 1.2; the surface energy is untested."}, "notes": ["The band edges are the crystal's own, and leave out the face's states in the gap.", "The cut breaks 18.0 K–O (2.87 to 2.96 Å) bonds per nm², for the two new faces together.", "The slab is bare and stoichiometric. A learned potential (PET-OMat) chose its cut and starting positions, from which r²SCAN relaxed it, with its middle held. A reconstruction may have been missed.", "The remaining notes are on the crystal's structure and ground state.", "The gap in r²SCAN is typically 20 to 30% too narrow, by our tests."], "caution": "Some of these results are doubtful; see the notes after them.", "values": {"surface_energy_J_per_m2": 0.27, "ionisation_energy_eV": 7.13, "electron_affinity_eV": 0.81, "ionisation_energy_hse06_eV": 8.01, "electron_affinity_hse06_eV": 0.56, "gap_at_face_eV": 5.69, "filled_surface_states_above_valence_top_eV": 0.36, "empty_surface_states_below_conduction_bottom_eV": 0.26, "tensile_surface_stress_averaged_over_directions_N_per_m": 0.1, "outer_atoms_move_out_from_slab_middle_A": {"O": -0.08}}, "structure": {"cell": {"a": 6.23, "b": 7.119, "c": 9.741, "beta": 103.94}, "sites": [["K", "4f", 0.1954, 0.0078, 0.3359], ["Ca", "2e", 0.3333, 0.25, 0.9673], ["H", "4f", 0.4038, 0.6397, 0.7518], ["S", "2e", 0.2665, 0.25, 0.6381], ["S", "2e", 0.8393, 0.25, 0.9886], ["O", "2e", 0.0182, 0.25, 0.1183], ["O", "2e", 0.0525, 0.25, 0.5314], ["O", "2e", 0.4499, 0.25, 0.5657], ["O", "2e", 0.5009, 0.25, 0.2231], ["O", "2e", 0.9427, 0.25, 0.8664], ["O", "4f", 0.2804, 0.0828, 0.7317], ["O", "4f", 0.3063, 0.5832, 0.0199]], "relaxed_in": "r²SCAN", "starting_structure": "a measured one from the Crystallography Open Database", "slab": {"atoms": 96, "thickness_A": 28.4, "surface_cell": {"a": 6.23, "b": 7.12, "gamma": 90.0}}}, "ground_state": {"method": "r²SCAN", "program": "dft", "energy_above_hull_meV_per_atom": 0, "magnetic_order": "none"}, "notes_on_the_results": {"notes": ["The lowest of the face's empty states lies only 1.08 eV under the vacuum level, and so may reach well outside the face.", "The gap is wider than any in our tests, so the band edges may be off by more than in those."]}, "run_times": {"this_property": ["The learned potential PET-OMat, first guess at the structure, which DFT may not use (32 atoms): 18 s on 4 vCPUs (AMD EPYC).", "The learned potential PET-OMat, screening and relaxations of candidate slabs, 4 runs: from 3.0 min (at most 128 atoms, 1 face) to 19 min (at most 128 atoms, 14 faces) on 16 vCPUs, summing to 36 min.", "r²SCAN relaxation in a fixed cell, 6 runs (cell with vacuum): from 18 s (96 atoms, 9 k-points, 4 steps) to 78 s (96 atoms, 6 k-points, 9 steps) on 16 vCPUs, summing to 4.9 min.", "r²SCAN single point, 10 runs: from 10 s (32 atoms, 48 k-points) to 68 s (96 atoms, 8 k-points, cell with vacuum) on 16 vCPUs, summing to 5.2 min.", "r²SCAN single point, 2 runs: 22 s (32 atoms, 36 k-points) and 46 s (64 atoms, 4 k-points, cell with vacuum) on 4 vCPUs (Intel Xeon).", "r²SCAN single point with band energies, 3 runs (96 atoms, cell with vacuum): from 1.8 min (12 k-points, bands at 17 k-points) to 2.6 min (12 k-points, bands at 16 k-points) on 16 vCPUs (Intel Xeon), summing to 6.3 min.", "r²SCAN single point with band energies, 2 runs (32 atoms, bands at 1 k-point): 12 s (12 k-points) and 16 s (24 k-points) on 4 vCPUs (Intel Xeon).", "HSE06 single point, 4 runs: from 24 s (32 atoms, 12 k-points) to 81 s (64 atoms, 2 k-points, cell with vacuum) on 16 vCPUs (Intel Xeon), summing to 3.5 min.", "Together these used 15 vCPU-hours.", "These runs were for 3 cuts of its faces together."]}}